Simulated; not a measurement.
{"formula": "Sc2MoMn", "space_group": "P4mm", "property": "orbital make-up of the electronic states", "method": {"name": "r²SCAN, with Löwdin's projections of the states", "program": "our DFT code", "known_error": "In our tests on 61 crystals, our DFT code and VASP agreed within 0.05 eV on a centre and 1 point on a share nine times in ten, but another choice of orbitals often changes a share by 10 to 60% of itself, and typically moves a centre by 0.1 eV, or by 0.3 for an early metal's d and 0.7 for a metal's p."}, "notes": ["Our DFT code projects the states on free atoms' orbitals, made orthogonal by Löwdin's method, and our own script averages over energy, so counts and shares are approximate.", "A shell's centre is the mean energy of the middle 80% of its filled states, over all its element's atoms, and its marks are the means around their 10% and 90% points. Its count includes its share of the bonds, so a formally empty shell has one too.", "Energies are from the Fermi level, and states are counted down to −12 eV, or −17 for Sc 3d and Mo 4d. A shell may have gaps between its marks, so its centre is a mean and needn't be a level. Weight in a distant band can pull a mark far out, and the centre too.", "Densities of states are of both spins, and are converged to about 5%, except beside narrow peaks and in dips. Those at the Fermi level are averaged over about 0.1 eV, so beside a steep edge they take in its tail.", "The rest of the states lies in shells that aren't named, such as most elements' outer s, or in no orbital, as between the atoms. Most metals' empty p shells aren't projected on, so their neighbours' counts and shares take in part of that weight.", "The d shell of Sc is wide enough to take in part of the neighbours' states, so its weight in the filled states and at the Fermi level can be too high.", "The remaining notes are on the crystal's structure and ground state.", "r²SCAN can give a metal moments that are too large, or that the real one lacks, and can choose the wrong order."], "values": {"filled_shells": {"Sc 3d": {"electrons_per_atom": 1.8, "centre_eV": -1.15, "lower_mark_eV": -3.0, "upper_mark_eV": -0.2}, "Mo 4d": {"electrons_per_atom": 5.5, "centre_eV": -2.09, "lower_mark_eV": -3.7, "upper_mark_eV": -0.6}, "Mn 3d": {"electrons_per_atom": 5.7, "centre_eV": -2.43, "lower_mark_eV": -3.7, "upper_mark_eV": -0.6}}, "states_at_the_fermi_level_per_eV_per_atom": 0.97, "mean_states_per_eV_per_atom_in_ranges_from_the_fermi_level": {"−1.5 to 0 eV": 1.16, "−0.3 to 0 eV": 1.05, "0 to 0.3 eV": 0.86, "0 to 1.5 eV": 1.13}, "shares_at_the_fermi_level_percent": {"Sc 3d": 51, "Mn 3d": 21, "Mo 4d": 13, "the rest": 16}, "states_at_the_fermi_level_per_eV_per_atom_of_its_element": {"Sc 3d": 0.98, "Mo 4d": 0.5, "Mn 3d": 0.79}}, "structure": {"cell": {"a": 3.152, "c": 7.799}, "sites": [["Sc", "1a", 0, 0, 0], ["Sc", "1b", 0.5, 0.5, 0.3536], ["Mo", "1a", 0, 0, 0.5907], ["Mn", "1b", 0.5, 0.5, 0.7557]], "relaxed_in": "r²SCAN", "starting_structure": "a calculated one from the Alexandria database"}, "ground_state": {"method": "r²SCAN", "program": "our DFT code", "energy_above_hull_meV_per_atom": 162, "magnetic_order": "ferrimagnetic"}, "notes_on_the_results": {"notes": ["Within 1.5 eV of the Fermi level the density of states, per eV and atom and averaged over about 0.1 eV, is highest (1.78) at +0.90 eV. Within 1.5 eV of the Fermi level it is lowest (0.65) at +0.45 eV."]}, "run_times": {"this_property": ["Our DFT code, r²SCAN single point with density of states (4 atoms, 605 k-points, 3,969-point k-mesh for the density of states, spin-polarised): 22 s on 16 vCPUs (AMD EPYC)."]}}